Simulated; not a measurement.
{"material": "amorphous In₁₇Te₇₅Se₈", "nominal_atomic_percent": {"In": 17.0, "Se": 8.0, "Te": 75.0}, "how_its_cells_were_made": "A learned potential (a NEP) cooled 6 melts of about 100 atoms (starting temperature 1200 K) at 0.7 K/ps, under 0.3 GPa, and another, PET-MAD, annealed them. VASP, in r²SCAN+rVV10 without spin, then relaxed each glass's atoms and volume at 0 K. The melts were cooled under a load, which was chosen to bring six trial glasses near their measured densities. So fast a quench leaves more disorder than a real glass has, and the composition may really crystallise or unmix.", "cell": "Number 5 of 6. One cell's values scatter about the glass's.", "atoms_in_the_cell": {"In": 16, "Se": 8, "Te": 73}, "structure": {"method": "A learned potential's quench, last relaxed in r²SCAN+rVV10 by our DFT code.", "cubic_cell_side_angstrom": 15.029, "positions_angstrom": {"In": [[11.96, 12.98, 2.31], [10.53, 8.95, 1.89], [11.82, 2.1, 9.7], [0.52, 0.21, 3.64], [8.15, 11.47, 3.83], [14.83, 14.72, 9.08], [11.85, 12.18, 10.44], [8.51, 3.9, 6.82], [7.6, 1.81, 10.07], [9.46, 7.76, 5.23], [11.32, 9.32, 12.97], [8.67, 10.68, 10.47], [13.47, 6.34, 4.53], [4.1, 14.27, 2.1], [12.81, 0.95, 5.74], [14.99, 3.28, 7.4]], "Se": [[0.45, 0.77, 6.62], [9.31, 1.79, 8.16], [11.21, 0.79, 12.18], [12.38, 3.14, 7.18], [14.55, 2.16, 10.02], [14.16, 11.47, 11.35], [10.18, 11.68, 12.47], [9.86, 11.57, 1.6]], "Te": [[13.7, 6.03, 14.6], [10.29, 12.08, 5.67], [4.96, 13.86, 6.34], [3.32, 2.28, 12.72], [13.09, 9.35, 0.2], [10.99, 0.58, 2.06], [7.03, 13.99, 2.97], [3.1, 1.51, 3.57], [6.7, 11.42, 6.53], [7.29, 8.25, 7.46], [7.57, 9.29, 13.84], [6.53, 2.48, 0.53], [13.44, 12.15, 0.06], [7.38, 8.36, 11.23], [7.32, 12.92, 9.43], [1.31, 6.16, 12.56], [0.32, 2.36, 12.83], [6.21, 5.52, 8.16], [2.08, 7.91, 4.99], [11.03, 6.28, 3.1], [3.68, 11.6, 2.86], [12.69, 1.71, 14.03], [12.41, 8.48, 10.53], [5.46, 6.1, 14.15], [14.62, 10.85, 6.95], [11.1, 4.57, 10.98], [9.58, 3.34, 4.14], [4.57, 11.05, 10.1], [14.65, 5.86, 10.37], [5.23, 4.26, 11.9], [7.74, 8.75, 3.14], [0.35, 4.23, 4.58], [4.09, 5.73, 6.37], [7.21, 5.33, 1.19], [5.4, 5.3, 3.73], [3.97, 7.58, 2.52], [5.13, 2.75, 9.09], [5.33, 14.91, 14.61], [7.84, 14.58, 11.66], [1.62, 10.49, 13.88], [11.56, 9.77, 4.91], [3.49, 0.34, 10.58], [7.53, 13.32, 0.33], [10.04, 6.21, 7.55], [9.65, 7.52, 14.42], [13.66, 13.33, 4.57], [1.06, 11.65, 1.62], [10.9, 10.04, 8.78], [4.24, 9.88, 14.33], [3.23, 4.28, 0.2], [1.42, 12.33, 8.45], [5.4, 11.79, 12.69], [0.98, 2.5, 0.6], [1.22, 14.51, 0.92], [10.04, 0.61, 4.69], [2.42, 13.5, 12.37], [1.67, 5.17, 8.6], [13.63, 2.4, 3.34], [13.04, 6.97, 7.26], [8.78, 1.95, 14.05], [1.62, 6.44, 1.33], [12.01, 14.3, 8.62], [2.22, 9.66, 10.89], [14.72, 13.91, 12.01], [2.69, 12.42, 5.71], [14.96, 8.43, 3.3], [0.57, 8.26, 7.56], [6.56, 2.63, 5.03], [8.6, 3.93, 11.87], [4.86, 9.36, 6.56], [3.51, 7.21, 11.27], [4.04, 1.83, 6.26], [11.77, 4.16, 0.13]]}}, "density": {"method": "The volume that VASP's r²SCAN+rVV10 gave after the learned potential's quench.", "known_error": "It was about 4% under the measured density in 32 chalcogenide glasses and films.", "g_per_cm3": 5.76}, "thermal_conductivity": {"method": "Calculated by the harmonic theory of Allen and Feldman, in r²SCAN+rVV10 without spin, by our plane-wave PAW DFT code. That relaxed the cell's atoms again at its volume, to 0.003 eV/Å, and found its force constants by perturbation theory, at 300 eV and Γ. They were interpolated to 4×4×4 wavevectors. The long-ranged forces of the Born charges are left out in this cell, where the filled and empty levels at that k-point, which may be a defect's, lie within 0.5 eV, and the levels there are smeared by 0.05 eV. A mode's diffusivity sums its couplings to the others by the heat flux, and we gave that sum's delta function a Gaussian's standard deviation of 0.28 meV, which is four spacings of the lower half of the modes. The modes have Bose–Einstein statistics, and the structure is frozen at every temperature. Anharmonicity, the long free paths of sound waves, any electrons' heat and a film's interfaces are left out.", "known_error": "It usually reads low, and it failed its check on changes. For about 35 chalcogenide glasses and films at room temperature, it gave a median of about 0.75 of the measured value, and 0.6 to 1.15 for eight in ten. Most bulk selenides read about 0.7, as did Ge₂Sb₂Te₅, the best-measured film, while one laboratory's films and two Te-rich glasses mostly read high. It followed the changes among bulk Ge–Ga–Se glasses, but among like tellurides it did worse than assuming none. Other temperatures are unchecked, and many such glasses soften or crystallise below 600 K.", "at_300_k_w_per_m_k": 0.148, "along_x_y_and_z_at_300_k_w_per_m_k": [0.152, 0.148, 0.146], "by_temperature_w_per_m_k": {"100 K": 0.139, "150 K": 0.145, "200 K": 0.147, "250 K": 0.148, "300 K": 0.148, "400 K": 0.149, "500 K": 0.149, "600 K": 0.149}}, "run_times": ["r²SCAN+rVV10 relaxation, perturbation theory and Allen–Feldman sums in our DFT code (97 atoms): 2,776 s on 16 vCPUs (AMD EPYC)."]}